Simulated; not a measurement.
{"formula": "La3Mg7Cu4", "space_group": "C2/m", "property": "Bader charges", "method": {"name": "r²SCAN, with Bader's analysis of the density", "program": "our DFT code", "known_error": "In our tests on over 100 crystals, our DFT code's and VASP's mean charges of an element differed by 0.01 e in the median, and by about 0.3 e at most, in perchlorates, where our DFT code's match a calculation with all the electrons."}, "notes": ["Sites are numbered by element in the order of the structure's list, and are given only where an element's atoms differ by 0.05 e or more.", "A Bader charge is not an oxidation state: in a salt it's usually smaller, and in an alloy it also counts how the atoms share the space.", "Our own script averages the atoms' charges, and gives any maximum of the density on a bond between two like atoms of a non-metal or metalloid to those atoms.", "Electrons between the atoms, as in an electride, count as an atom's unless the density has a maximum there."], "values": {"mean_charges_e": {"La": 1.15, "Mg": 1.04, "Cu": -2.69}, "charges_of_unlike_sites_e": {"La1": 1.33, "La2": 1.05, "Mg1": 0.7, "Mg2": 1.0, "Mg3": 1.28, "Mg4": 1.02}, "mean_basin_volumes_Å3": {"La": 26.7, "Mg": 11.5, "Cu": 38.6}}, "structure": {"cell": {"a": 16.156, "b": 4.578, "c": 10.11, "beta": 122.68}, "sites": [["La", "2a", 0, 0, 0], ["La", "4i", 0.3054, 0, 0.2893], ["Mg", "2c", 0, 0, 0.5], ["Mg", "4i", 0.1645, 0, 0.4288], ["Mg", "4i", 0.3225, 0, 0.9829], ["Mg", "4i", 0.487, 0, 0.703], ["Cu", "4i", 0.1142, 0, 0.8293], ["Cu", "4i", 0.3314, 0, 0.7241]], "relaxed_in": "r²SCAN", "starting_structure": "a calculated one from the Alexandria database"}, "ground_state": {"method": "r²SCAN", "program": "our DFT code", "energy_above_hull_meV_per_atom": 57, "magnetic_order": "none"}, "run_times": {"this_property": ["Our DFT code, r²SCAN single point with Bader charges (14 atoms, 288 k-points): 29 s on 16 vCPUs (AMD EPYC)."]}}